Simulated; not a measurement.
{"formula": "MgZr3Ir4", "space_group": "R-3m", "property": "magnetic ground state among collinear orders", "method": {"name": "r²SCAN", "program": "dft", "known_error": "On metals with no moment on V to Ni or in an f shell in our tests, it told rightly whether a magnet has a net moment or is an antiferromagnet in 4 of 7, gave moments to 7 of 18 that have no magnetic order, and made weak magnets' moments several times too large. Its competing phases and elements may have used any of our builds. Put on one zero, their energies agreed within 0.13 meV per atom in nine of ten, but about one magnetic run in fifty ended in another state."}, "notes": ["The moments are spins alone, and a site's is that within a sphere whose radius is about 0.4 of its atom's shortest bond.", "A label such as Ir1 counts that element's sites, in the structure's order.", "The values with spin–orbit coupling rest on a further run, with no atom moved and the spins started along c. All the others leave it out.", "The magnetic orders were compared without spin–orbit coupling, which is strong on Ir, and can change which is lowest."], "caution": "Some of these results are doubtful; see the notes after them.", "values": {"magnetic_order": "ferromagnetic", "kind_of_order_is_decided_in_this_method": false, "net_moment_μB_per_formula_unit": 1.16, "magnetisation_T": 0.097, "site_moments_μB": {"Ir1": 0.31, "Ir2": 0.28}, "spin_polarisation_at_fermi_level_percent": -15, "with_spin_orbit": {"sizes_of_spin_moments_μB": {"Ir": 0.31}, "net_spin_moment_μB_per_formula_unit": 1.24}, "without_it_on_the_same_k_points": {"sizes_of_spin_moments_μB": {"Ir": 0.33}, "net_spin_moment_μB_per_formula_unit": 1.33}, "list_of_orders": [{"order": "parallel spins", "energy_meV_per_magnetic_atom": 0}, {"order": "no moments", "energy_meV_per_magnetic_atom": 0.6}]}, "structure": {"cell": {"a": 4.613, "c": 22.576}, "sites": [["Mg", "3a", 0, 0, 0], ["Zr", "3b", 0, 0, 0.5], ["Zr", "6c", 0, 0, 0.2553], ["Ir", "6c", 0, 0, 0.1286], ["Ir", "6c", 0, 0, 0.3789]], "relaxed_in": "r²SCAN", "starting_structure": "a calculated one from the Alexandria database"}, "ground_state": {"method": "r²SCAN", "program": "dft", "energy_above_hull_meV_per_atom": 66}, "notes_on_the_results": {"notes": ["By their coarse meshes of k-points, the list's energies can be several meV off.", "The polarisation is averaged over about 0.1 eV, and is negative since it favours the minority spin.", "The magnetic order is undecided, since the lowest states are too close to rank with confidence. One of them has no moments, and the values are for another. DFT often gives a metal weak moments that the real one lacks, so this one's may not be real.", "This is the lowest state found from 19 collinear starts. The list's distances and energies, per Ir, are from rougher runs with fewer k-points, on the structure relaxed from parallel spins. With the full k-points, and relaxed only where that promised a gain, the best other state lies 3.2 meV per Ir higher."]}}